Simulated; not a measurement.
{"formula": "BaSr2Sn3O9", "space_group": "C2", "property": "band gap", "method": {"name": "HSE06, without phonons or spin–orbit coupling, but for the values that name the coupling", "program": "dft", "known_error": "In our tests on 31 oxides and halides of Zn, Cd, Ga, In, Ge, Sn or Sb, HSE06's gap was nearly always narrower than the measured one, by 0.55 eV on average."}, "notes": ["The change that spin–orbit coupling makes to the gap is from HSE06 made self-consistent with it.", "Coordinates of k are in the reciprocal axes of the conventional cell."], "values": {"band_gap_eV": 3.17, "gap_type": "indirect", "valence_top_at": "zone-boundary point k = (0.5, 0.5, 0)", "conduction_bottom_at": "Γ", "least_direct_gap_eV": 3.23, "least_direct_gap_at": "Γ", "band_gap_with_spin_orbit_eV": 3.18, "least_direct_gap_with_spin_orbit_eV": 3.23}, "structure": {"cell": {"a": 9.973, "b": 5.794, "c": 14.083, "beta": 90.25}, "sites": [["Ba", "4c", 0.1668, 0, 0.3327], ["Sr", "2a", 0, 0.4984, 0], ["Sr", "2b", 0, 0.5067, 0.5], ["Sr", "4c", 0.1668, 0.0087, 0.8353], ["Sn", "4c", 0.0004, 0.5018, 0.7523], ["Sn", "4c", 0.1664, 0.0024, 0.082], ["Sn", "4c", 0.1665, 0.001, 0.584], ["O", "2a", 0, 0.9348, 0], ["O", "2b", 0, 0.0611, 0.5], ["O", "4c", 0.0564, 0.2439, 0.1556], ["O", "4c", 0.0667, 0.7457, 0.6569], ["O", "4c", 0.0993, 0.2464, 0.6781], ["O", "4c", 0.1078, 0.7383, 0.1705], ["O", "4c", 0.1666, 0.4597, 0.3319], ["O", "4c", 0.1661, 0.5688, 0.8359], ["O", "4c", 0.2214, 0.2623, 0.9906], ["O", "4c", 0.229, 0.7417, 0.4938]], "relaxed_in": "r²SCAN", "starting_structure": "a calculated one from the Materials Project"}, "ground_state": {"method": "r²SCAN", "program": "dft", "energy_above_hull_meV_per_atom": 11, "band_gap_eV": 2.26, "band_gap_with_spin_orbit_eV": 2.27, "magnetic_order": "none"}, "run_times": {"this_property": ["HSE06 single point with band energies, 2 runs (30 atoms): 17 s (9 k-points, bands at 1 k-point) and 58 s (30 k-points, bands at 5 k-points) on 16 vCPUs (AMD EPYC).", "HSE06+SOC single point with band energies (30 atoms, 9 k-points, bands at 1 k-point): 79 s on 32 vCPUs (AMD EPYC).", "Together these used 62 vCPU-minutes."]}}